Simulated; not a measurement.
{"defect": "a vacancy of O", "place": "6.0 Å from the electrode's outer plane at interface 1, in the amorphous SiO₂", "stack": "amorphous SiO₂ between Ru(0001) electrodes with 1.1 more O per nm²", "series": ["A vacancy of O, in a stack of amorphous SiO₂ between Ru(0001) electrodes with 1.1 more O per nm², by its depth"], "model": "The clean cell has 185 atoms and an area of 95 Å², with sides of 9.8 and 9.8 Å. It repeats the electrode and the oxide with no vacuum, so it's a shorted capacitor with two interfaces, whose outer planes of metal are 21.1 Å apart. The electrode is 5 atomic planes of hcp Ru(0001). It has r²SCAN's lattice. The oxide has 1 O atom beyond its formula for each interface. The learned potential PET-MAD melted the oxide and cooled it over 19 ps to its bulk's density, with springs that kept the electrode whole, the silica fully bonded and the layers from mixing. r²SCAN took the lowest of 2 such stacks, tried 14 local disturbances on it (none of the last round lowered it by over 0.06 eV), and relaxed its atoms and period. A later switch of two bonds lowered it by 0.7 eV, and is included. It is one model, and a real interface has many structures. A barrier comes from a straight line through the oxide's inner potentials, extended towards the metal, though in a glass they can bend. ", "method": "Plane-wave PAW DFT, with waves that fade out about a cutoff of 510 eV and end at 561, a shifted 2×2×1 k-mesh and 0.2 eV of Gaussian smearing, extrapolated to none. The meta-GGA r²SCAN and the screened hybrid HSE06 each relaxed all the atoms, and the meta-GGA LAK is a single point on r²SCAN's structures. Each functional's last run had a search for lower electronic states, and a free spin unless a note says otherwise. A hybrid gives the oxide the widest gap of these, and is the least suited to the metal. The learned potential PET-MAD relaxed 15 starts at this site. r²SCAN relaxed 4 of the resulting forms and the unrelaxed site, and then the lowest with its ions moved as for a higher and a lower charge. HSE06 began from r²SCAN's lowest, from any near rival of another charge, from the unrelaxed site, and with those moves if a level lay near the Fermi level. Before r²SCAN's lowest form was chosen, another learned potential relaxed 64 distortions of the best so far, which gave no new form to try. The lattice is the clean stack's. Every formation energy includes r²SCAN's step to a 4×4×1 mesh, which is +0.00 eV. The oxide's band edges are its bulk's in the same functional, lined up by the potential at its inner atoms. A glass's lie in the tails of its bands. The cell is neutral, so any charge on the defect comes from the electrodes, whose Fermi level sets it. Every value is for this cell's 10.5 × 10¹³ defects per cm², with no correction to a lone defect. Inside the oxide that density favours smaller charges, lowers a positive defect's levels and raises a negative one's. No value has vibrations or temperature.", "known_errors": "Against 10 measured barriers for electrons, in stacks with stoichiometric interfaces, HSE06 was 1.34 eV off on average (42% of their size), mostly too low. That failed our check, as it did no better between like cases than predicting no change. Against 8 measured barriers for electrons, in stacks with oxidised interfaces, HSE06 was 0.80 eV off on average (25% of their size), mostly too low. That failed our check, as it did no better between like cases than predicting no change. A defect's shift of the barrier had the measured sign in 9 of 9 cases in HSE06, as a median over sites, though 7 of those medians were under 0.1 eV. No formation energy or size of a shift was checked. Where this model's barriers differ from a real gate's, a defect inside the oxide can take another charge there, and its energy differs by about its charge times that. In r²SCAN, doubling the cell's area (at one k-point) lowered the formation energies of charged defects inside the oxide by 0.07 to 0.21 eV in HfO₂ (four cases, averaging 3.5% of their mean size) and by 0.4 to 0.5 eV in SiO₂ (three, 23%). It moved two in amorphous Al₂O₃ by −0.1 and +0.7 eV, the second of which had rebuilt the small cell's glass, and two at an interface by up to 0.06 eV. A harder search, from other random starts, agreed within 0.02 eV in 22 of 23 sampled cases, and lowered one O vacancy in a glass by 1.4 eV (23%). Both used only PET-MAD. Further starts from another learned potential lowered 5 of 50 cases by over 0.1 eV, by a median of 0.4 eV (19%) and up to 4.8, and the method says whether this case had those. No search annealed, so a lower form can still be missed, above all in a glass.", "notes": ["With a free spin HSE06 makes a false magnet of this electrode (0.32 μB on its average atom), so its values here have no spin.", "In LAK the program warned that some Bader basins are unstable, as they can be in a metal, so those atoms' charges are less sure."], "conventions": "A formation energy exchanges atoms with O₂ molecules. Edges and peaks count from the Fermi level, and the near atoms' places from the defect, with z rising through the oxide from interface 1 to 2. The barrier runs from the Fermi level to the oxide's conduction edge, and HSE06's is for its own relaxed stack. The bands' shift fades towards a far electrode because the two are shorted. A peak is one in the density of Kohn–Sham states on the oxide's atoms near the defect, between −5 and +2.8 eV, and isn't a charge transition level. An orbital of both spins that lay wholly on those atoms would count as two states. The defect's charge state counts from the clean site, and is inferred from the count of electrons, the spin and the electrode's gain of Bader electrons, where those agree. Other charge states are given if they were found within 0.7 eV in r²SCAN, or 0.35 in HSE06. The electrode's gain is a tenth to four fifths of the charge, since the oxide's polarisation offsets part of it, and its outer layer can take part. The energy of moving this site's O atom elsewhere is the vacancy's formation energy plus that of the O in its new place, in a separate cell with r²SCAN's structure, so the two don't interact. A negative scavenging energy means that the electrode's interior would take it. An O that is added at the interface often takes another's site and pushes that one along it or into the oxide, so its energy depends on this model's structure.", "the_site_in_the_clean_stack_in_r²SCAN": [{"atom": "O86", "bonds_angstrom": ["Si 1.59", "Si 1.62"], "bader_charge": -1.68}], "formation_energy_eV": {"HSE06": 5.03, "LAK": 5.02, "r²SCAN": 5.16}, "inferred_charge_state": {"HSE06": "0", "LAK": "0", "r²SCAN": "0"}, "scavenging_energies_eV": {"between the electrode's inner atoms": {"HSE06": 6.2, "LAK": 5.89, "r²SCAN": 6.11}}, "moving_its_O_to_the_nearer_interface_eV": {"HSE06": 1.89, "LAK": 1.95, "r²SCAN": 1.96}, "electron_barrier_of_the_clean_interface_eV": {"HSE06": 3.32, "LAK": 2.76, "r²SCAN": 3.07}, "agreement_of_the_functionals": {"formation_energy": "the same sign in all, with a spread of 0.14 eV, or 3% of its mean size"}, "relaxed_structure": {"HSE06": {"bonds_angstrom": {"Si153": {"O148": 1.62, "O169": 1.65, "O178": 1.7, "Si122": 2.37}, "Si122": {"O139": 1.62, "O167": 1.63, "O88": 1.65, "Si153": 2.37}}, "distances_across_the_vacancy_angstrom": {"Si153–Si122": {"now": 2.37, "clean": 3.07}}, "new_bonds_between_host_atoms_angstrom": {"Si122–Si153": 2.37}, "largest_move_of_a_host_atom_angstrom": {"within 5 Å": 0.58, "beyond": 0.39}, "near_atoms_angstrom": {"Si122": [0.79, -0.11, -1.02], "Si153": [-0.59, -0.95, 0.72], "O167": [1.49, 1.31, -0.64], "O148": [-1.6, -0.11, 1.67], "O139": [-0.12, 0.06, -2.34], "O169": [0.38, -1.85, 1.7], "O88": [2.02, -1.19, -1.21], "O178": [-1.35, -2.36, 0.17], "O94": [-3.32, 0.7, 0.02], "Si116": [-0.33, -3.22, 1.11], "O164": [3.29, -0.7, 0.96], "Si134": [-3.08, 0.53, 1.59], "Si157": [2.48, 2.48, -0.18], "Si127": [-1.44, -0.17, -3.3], "O184": [-2.79, -0.08, -2.4], "Si115": [3.52, -1.28, -0.54], "O174": [1.78, 3.29, 1.04]}}, "r²SCAN": {"bonds_angstrom": {"Si153": {"O148": 1.62, "O169": 1.65, "O178": 1.71, "Si122": 2.36}, "Si122": {"O139": 1.62, "O167": 1.63, "O88": 1.65, "Si153": 2.36}}, "distances_across_the_vacancy_angstrom": {"Si153–Si122": {"now": 2.36, "clean": 3.06}}, "new_bonds_between_host_atoms_angstrom": {"Si122–Si153": 2.36}, "largest_move_of_a_host_atom_angstrom": {"within 5 Å": 0.59, "beyond": 0.39}}}, "electrons": {"HSE06": {"oxide_edges_nearest_the_defect_in_the_clean_stack_eV": {"valence": -4.17, "conduction": 3.31}, "those_edges_as_the_layer_of_defects_shifts_them_eV": {"valence": -4.13, "conduction": 3.35}, "peaks_that_it_adds_in_that_gap": [{"eV": -3.35, "state": "filled", "states_on_the_near_atoms": 1.8, "mostly_on": ["Si153", "Si122", "O169", "O139"]}], "bader_electrons_gained_by_the_electrode": 0.0, "bader_charges": {"Si153": 2.35, "Si122": 2.67}, "their_changes_from_the_clean_stack": {"Si153": -0.97, "Si122": -0.68}, "shift_of_the_oxide's_bands_eV_by_distance_from_that_interface": {"6 Å": 0.04, "10 Å": 0.04, "12 Å": 0.03, "15 Å": 0.03, "17 Å": 0.03}}, "LAK": {"oxide_edges_nearest_the_defect_in_the_clean_stack_eV": {"valence": -3.47, "conduction": 2.75}, "those_edges_as_the_layer_of_defects_shifts_them_eV": {"valence": -3.43, "conduction": 2.79}, "peaks_that_it_adds_in_that_gap": [{"eV": -2.9, "state": "filled", "states_on_the_near_atoms": 1.7, "mostly_on": ["Si153", "Si122", "O169", "O139"]}], "bader_electrons_gained_by_the_electrode": 0.0, "bader_charges": {"Si153": 2.36, "Si122": 2.7}, "their_changes_from_the_clean_stack": {"Si153": -1.0, "Si122": -0.69}, "spin_on_the_near_atoms_muB": 0.0, "shift_of_the_oxide's_bands_eV_by_distance_from_that_interface": {"6 Å": 0.04, "10 Å": 0.04, "12 Å": 0.03, "15 Å": 0.03, "17 Å": 0.03}}, "r²SCAN": {"oxide_edges_nearest_the_defect_in_the_clean_stack_eV": {"valence": -3.31, "conduction": 3.05}, "those_edges_as_the_layer_of_defects_shifts_them_eV": {"valence": -3.27, "conduction": 3.09}, "peaks_that_it_adds_in_that_gap": [{"eV": -2.72, "state": "filled", "states_on_the_near_atoms": 1.6, "mostly_on": ["Si153", "Si122", "O139", "O169"]}], "bader_electrons_gained_by_the_electrode": 0.0, "bader_charges": {"Si153": 2.35, "Si122": 2.67}, "their_changes_from_the_clean_stack": {"Si153": -0.98, "Si122": -0.7}, "spin_on_the_near_atoms_muB": 0.0, "shift_of_the_oxide's_bands_eV_by_distance_from_that_interface": {"6 Å": 0.04, "10 Å": 0.04, "12 Å": 0.03, "15 Å": 0.03, "17 Å": 0.03}}}, "run_times": ["search of the defect's forms with the learned potential PET-MAD, 3 runs (184 to 186 atoms): 225 to 260 s each on 16 vCPUs (AMD EPYC).", "relaxation with r²SCAN, 26 runs (184 to 186 atoms): 111 to 650 s each on 16 vCPUs (AMD EPYC, Intel Xeon).", "single point with r²SCAN, 8 runs (184 to 186 atoms): 195 to 1,027 s each on 16 vCPUs (AMD EPYC).", "relaxations with a learned potential, and not DFT, 3 runs (184 to 186 atoms): 6 to 12 s each on one shared H100.", "single point with HSE06, 3 runs (185 to 186 atoms): 45 to 1,002 s each on one H200.", "single point with HSE06, 3 runs (184 to 186 atoms): 46 to 47 s each on one H100.", "relaxation with HSE06, 4 runs (184 to 185 atoms): 21 to 31 s each on one H100.", "single point with LAK, 4 runs (184 to 186 atoms): 747 to 2,244 s each on 16 vCPUs (AMD EPYC, Intel Xeon).", "survey of an interstitial's places with the learned potential PET-MAD, 2 runs (186 atoms): 44 to 65 s each on 16 vCPUs (AMD EPYC, Intel Xeon).", "single point with PBEsol, 3 runs (185 to 186 atoms): 274 to 635 s each on 16 vCPUs (AMD EPYC)."]}